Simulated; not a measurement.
{"formula": "LaAg5Al7", "space_group": "Imm2", "property": "electric field gradients and quadrupole couplings", "method": {"name": "r²SCAN", "program": "dft", "known_error": "In our tests on 74 crystals, 83 quadrupole couplings of various elements lay typically 10% from the measured ones, and within 25% four times in five, though small ones can be far off."}, "notes": ["The gradients are for atoms at rest. Vzz is the tensor's principal value of largest size. A coupling is the size of eQVzz/h, for the isotope's tabulated quadrupole moment Q (Stone, IAEA, INDC(NDS)-0833, 2021). A site's number counts its element's sites in the structure's order."], "caution": "Some of these results are doubtful; see the notes after them.", "values": {"sites": {"La": {"Vzz_1e21_V_per_m2": -1.92, "asymmetry": 0.19, "isotope": "139La", "quadrupole_coupling_size_MHz": 9.56, "highest_NQR_line_MHz": 2.04}, "Ag1": {"Vzz_1e21_V_per_m2": 3.81, "asymmetry": 0.94}, "Ag2": {"Vzz_1e21_V_per_m2": 2.63, "asymmetry": 0.33}, "Al1": {"Vzz_1e21_V_per_m2": 2.37, "asymmetry": 0.83, "Vzz_axis": "along a", "isotope": "27Al", "quadrupole_coupling_size_MHz": 8.39, "highest_NQR_line_MHz": 2.28}, "Al2": {"Vzz_1e21_V_per_m2": -2.36, "asymmetry": 0.66, "Vzz_axis": "along c (towards a neighbouring Al)", "isotope": "27Al", "quadrupole_coupling_size_MHz": 8.35, "highest_NQR_line_MHz": 2.34}, "Al3": {"Vzz_1e21_V_per_m2": 1.29, "asymmetry": 0.01, "Vzz_axis": "along c", "isotope": "27Al", "quadrupole_coupling_size_MHz": 4.57, "highest_NQR_line_MHz": 1.37}, "Al4": {"Vzz_1e21_V_per_m2": 1.48, "asymmetry": 0.31, "Vzz_axis": "at 76° to its shortest bond (to Ag)", "isotope": "27Al", "quadrupole_coupling_size_MHz": 5.25, "highest_NQR_line_MHz": 1.55}, "Al5": {"Vzz_1e21_V_per_m2": 1.99, "asymmetry": 0.69, "Vzz_axis": "along a", "isotope": "27Al", "quadrupole_coupling_size_MHz": 7.05, "highest_NQR_line_MHz": 1.96}}}, "structure": {"cell": {"a": 5.503, "b": 9.294, "c": 9.126}, "sites": [["La", "2a", 0, 0, 0], ["Ag", "2b", 0, 0.5, 0.2834], ["Ag", "8e", 0.2485, 0.2576, 0.7475], ["Al", "2a", 0, 0, 0.3557], ["Al", "2a", 0, 0, 0.6455], ["Al", "2b", 0, 0.5, 0.7259], ["Al", "4d", 0, 0.2794, 0.4955], ["Al", "4d", 0, 0.3549, 0.0049]], "relaxed_in": "r²SCAN", "starting_structure": "a calculated one from the Alexandria database"}, "ground_state": {"method": "r²SCAN", "program": "dft", "energy_above_hull_meV_per_atom": 2, "magnetic_order": "none"}, "notes_on_the_results": {"notes": ["By Löwdin's projections, Al1's p orbital along the axis of Vzz holds 0.65 electrons, and the two across it 0.82 each on average; Al2's p orbital along the axis of Vzz holds 0.85 electrons, and the two across it 0.77 each on average; Al5's p orbital along the axis of Vzz holds 0.66 electrons, and the two across it 0.84 each on average. These counts move charge from anions to cations, so they compare only between sites with like neighbours, and to about 0.03 electron. In our tests an imbalance of under 0.2 electron followed the gradient poorly.", "At La, Ag1 and Ag2, a coarser mesh of k-points may change the gradient by up to a quarter, or by 0.04 × 10²¹ V/m² where it is small.", "Where the asymmetry is near 1, Vzz's sign and axis say little."]}, "run_times": {"this_property": ["r²SCAN single point with electric field gradients, 2 runs (13 atoms): 12 s (384 k-points) and 21 s (864 k-points) on 16 vCPUs (AMD EPYC).", "r²SCAN single point (13 atoms, 384 k-points): 16 s on 16 vCPUs (AMD EPYC).", "Together these used 13 vCPU-minutes."]}}